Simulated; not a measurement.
{"formula": "Pb4FeSb6S14", "space_group": "P2_1/c", "property": "the elastic constants, and the bulk, shear and Young's moduli, in a hybrid", "method": {"name": "small strains in a hybrid, starting from the crystal as relaxed in B3LYP", "program": "dft", "run_in": "B3LYP", "as_run": ["The DFT code strained the relaxed crystal in B3LYP. Its stresses aren't corrected for its coarse k-mesh, since we make no such correction for a magnetic insulator."], "in_general": "The crystal is strained slightly along each independent direction, in the hybrid that relaxed it and its own magnetic order. Each cell's atoms are relaxed on a coarse k-mesh, and r²SCAN's change of stress on a fine one corrects for that, except in a magnetic or correlated insulator, or where a strain nearly closes r²SCAN's gap. The moduli are Hill's means at 0 K. The DFT code relaxes the crystal and each strained cell's atoms, and gives the stresses. Our own scripts combine them and fit the constants."}, "notes": ["The DFT code strained the relaxed crystal in B3LYP. Its stresses aren't corrected for its coarse k-mesh, since we make no such correction for a magnetic insulator."], "structure": {"cell": {"a": 4.356, "b": 20.049, "c": 16.136, "beta": 93.91}, "sites": [["Pb", "4e", 0.0681, 0.1471, 0.1807], ["Pb", "4e", 0.1199, 0.2559, 0.4164], ["Fe", "2a", 0, 0, 0], ["Sb", "4e", 0.251, 0.6647, 0.8896], ["Sb", "4e", 0.2967, 0.5664, 0.1112], ["Sb", "4e", 0.3476, 0.0462, 0.8142], ["S", "4e", 0.0189, 0.5951, 0.5929], ["S", "4e", 0.0582, 0.0133, 0.2902], ["S", "4e", 0.1013, 0.1161, 0.4912], ["S", "4e", 0.1681, 0.2051, 0.7031], ["S", "4e", 0.3334, 0.7281, 0.4653], ["S", "4e", 0.3778, 0.6691, 0.1935], ["S", "4e", 0.4273, 0.5503, 0.4055]], "relaxed_in": "B3LYP", "starting_structure": "a measured one from the Crystallography Open Database"}, "values": {"bulk_modulus_in_GPa": 13, "shear_modulus_in_GPa": 8, "Young's_modulus_in_GPa": 20}, "notes_on_the_results": {"notes": ["Elastic constants in GPa (atoms relaxed under strains of about 1%, x along a and y in the plane of a and b): C₁₁ = 18.9, C₁₂ = 7.5, C₁₃ = 12.0, C₂₂ = 21.5, C₂₃ = 8.4, C₃₃ = 24.2, C₄₄ = 13.5, C₅₅ = 12.3, C₆₆ = 6.9, C₁₅ = 2.9, C₂₅ = −1.2, C₃₅ = 0.5, C₄₆ = −1.1.", "A polycrystal, by Hill's mean: bulk modulus 13.2 GPa, shear modulus 8.2 GPa, Young's modulus 20.5 GPa, Poisson's ratio 0.24."]}, "run_times": {"this_calculation": ["B3LYP relaxation in a fixed cell for the elastic constants, 9 runs (50 atoms, 3 k-points, spin-polarised): from 3.9 min (5 steps) to 7.7 min (8 steps) on 32 vCPUs (Intel Xeon), summing to 56 min."]}}